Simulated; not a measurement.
{"formula": "CuMnFeTe4", "space_group": "P4_122", "property": "band gap", "method": {"name": "HSE06, without phonons or spin–orbit coupling", "program": "dft", "known_error": "In our tests HSE06 left no gap in two magnets that are measured to have one of about 1 eV or more."}, "notes": ["The calculation keeps the crystal's symmetry, so it could miss a gap that needs orbitals or charges to order, or atoms to pair.", "The remaining notes are on the crystal's structure and ground state.", "r²SCAN can give a metal moments that are too large, or that the real one lacks, and can choose the wrong order."], "values": {"band_gap_eV": 0.0}, "structure": {"cell": {"a": 7.904, "c": 11.179}, "sites": [["Cu", "4c", 0.2531, 0.2531, 0.375], ["Mn", "4a", 0, 0.2503, 0], ["Fe", "4b", 0.5, 0.2511, 0], ["Te", "8d", 0.0128, 0.255, 0.7535], ["Te", "8d", 0.255, 0.4879, 0.9908]], "relaxed_in": "r²SCAN", "starting_structure": "a calculated one from the Open Quantum Materials Database"}, "ground_state": {"method": "r²SCAN", "program": "dft", "energy_above_hull_meV_per_atom": 54, "band_gap_eV": 0.0, "band_gap_with_spin_orbit_eV": 0.0, "magnetic_order": "ferromagnetic"}, "notes_on_the_results": {"notes": ["Neither spin has a gap at the Fermi level in HSE06."]}, "run_times": {"this_property": ["HSE06 single point with band energies, 2 runs (28 atoms, 8 k-points, bands at 5 k-points, spin-polarised): 4.0 to 4.4 min each on 32 vCPUs (Intel Xeon).", "PBEsol+U single point, 6 runs (28 atoms, 4 k-points, spin-polarised): 30 s to 3.9 min each on 4 vCPUs (Intel Xeon), summing to 16 min.", "PBEsol+U search for the lowest filling of the orbitals (28 atoms, 4 k-points, spin-polarised, light settings): 12 min on 4 vCPUs (Intel Xeon).", "Together these used 6.4 vCPU-hours."]}}